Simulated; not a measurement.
{"formula": "Ca2Pd4AlSn3", "space_group": "P-4m2", "property": "optical response and colour of a metal", "method": {"name": "r²SCAN", "program": "dft", "known_error": "In our tests on 21 metals, its reflectance near 633 nm missed the measured one by 4 percentage points in the median, but by 19 to 28 in copper, TiN and AuAl₂, and in an earlier test by 38 in VN."}, "notes": ["The spectrum is that of independent particles, without local fields or spin–orbit coupling. The free electrons' damping isn't calculated, but taken as 0.1 eV. The transitions between bands are smeared by 0.1 eV, and their lifetimes, which would smooth peaks and dips, are left out.", "A reflectance is a flat surface's at normal incidence, and the colour is that of its mirror reflection in daylight. They and ε are means over polarisations. The film is free-standing and has that mean ε, and the sunlight is AM1.5G. The sphere is far smaller than the wavelength, and a value for a range is a mean over photon energy. The dip is the lowest clear local minimum from 390 to 750 nm, and its place is only rough.", "The lowest plasmon is taken as the first energy at which ε₁ rises through zero with an ε₂ under 2, or under 5 if that zero is sharp. The strongest peak of energy loss can lie far higher. Over 8 eV ε₁ often grazes zero, so the plasmon can be many eV wide, and another zero could have counted. Its energy hasn't been tested against measurement."], "values": {"unscreened_plasma_energy_of_free_electrons_eV": 5.19, "least_unscreened_plasma_energy_over_polarisations_eV": 4.26, "polarisation_of_plasmon_and_onset": "across c", "lowest_plasmon_eV": 12.5, "interband_onset_eV": null, "reflectance_percent": {"450 nm": 51, "550 nm": 69, "633 nm": 64, "650 nm": 65}, "permittivity_at_633_nm": {"ε1": -8.5, "ε2": 11}, "dip_in_reflectance": {"wavelength_nm": 620, "reflectance_percent": 64}, "interband_ε2": {"0.5 eV": 94, "0.75 eV": 43, "1 eV": 25, "1.25 eV": 20, "1.5 eV": 15, "2 eV": 11, "3 eV": 4.9, "5 eV": 5.9}, "plasmonic_quality_−ε1/ε2_at_633_nm": 0.8, "colour_CIELAB": {"L*": 85, "a*": -7, "b*": 13, "C*": 15}, "sunlight_absorbed_by_an_opaque_piece_percent": 31, "daylight_through_a_10_nm_film_percent": 40, "width_of_hyperbolic_range_eV": 0.0, "absorption_of_a_small_sphere_in_water_um2_per_um3": {"400 to 700 nm": 35, "700 to 1350 nm": 5.0}, "mean_interband_ε2_from_800_to_2500_nm": 34}, "structure": {"cell": {"a": 4.406, "c": 11.025}, "sites": [["Ca", "2g", 0, 0.5, 0.252], ["Pd", "1a", 0, 0, 0], ["Pd", "1b", 0.5, 0.5, 0], ["Pd", "2g", 0, 0.5, 0.6292], ["Al", "1c", 0.5, 0.5, 0.5], ["Sn", "1d", 0, 0, 0.5], ["Sn", "2g", 0, 0.5, 0.867]], "relaxed_in": "r²SCAN", "starting_structure": "a calculated one from the Alexandria database"}, "ground_state": {"method": "r²SCAN", "program": "dft", "energy_above_hull_meV_per_atom": 72, "magnetic_order": "none"}, "notes_on_the_results": {"notes": ["The free electrons' plasma energy is 5.19 eV (5.6 across c and 4.3 along c). The plasmon is given for light polarised across c, where the crystal conducts best. That polarisation's ε₁ first rises through zero at 3.60 eV, but with an ε₂ of 5.5 that is too damped to count as a plasmon. The lowest zero that is sharp, or has little loss, is the plasmon at 12.50 eV. By axis, the lowest plasmons are: none under 8 eV (a zero at 3.60 eV is too damped) across c and 3.02 eV along c.", "Up to 8 eV, the mean ε₂ of the transitions between bands has a local peak of 6.7 at 4.5 eV. For light polarised across c, the ε₂ of the transitions between bands is already over 1 at 0.3 eV, the lowest energy that is looked at, so no onset is given. A clear window, in which it stays under 1 just above the plasmon, is looked for only where the plasmon lies under 5 eV.", "At 633 nm, by axis, ε is −5.3 + 12i across c and −15 + 8.5i along c. Depending on the polarisation, it reflects 56% across c and 79% along c, a contrast of 23 points.", "Between 0.5 and 5 eV, a small sphere of it in water absorbs with its most prominent peak at 2.77 eV, where its cross-section for each volume is 66 μm² per μm³ and ε is −3.0 + 3.0i. The sphere's plasmon needs ε₁ near −3.5 and a small ε₂.", "From 3.02 eV to 3.60 eV, ε₁ is negative for one polarisation and positive for another, and that is the widest of several such stretches. But to count as hyperbolic it has to be larger in size than ε₂ in both, and no such range is 0.05 eV wide. Within that stretch it comes nearest at 3.10 eV, where ε is −1.7 + 5.8i across c and 1.0 + 3.3i along c."]}, "run_times": {"this_property": ["r²SCAN single point with independent-particle optics (10 atoms, 294 k-points, 147-point k-mesh for the optics, 164 bands, k·p interpolation between the k-points): 2.7 min on 4 vCPUs (Intel Xeon)."]}}